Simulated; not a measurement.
{"series": "Capture at the (-1/-2) level of interstitial Ir, in several hosts", "what_changes": "the host", "about": "These values are gathered from the members' own records, and the series may have further members that aren't given here. A pair of members is compared in the methods that have both. The methods disagree on it if two put it in opposite orders, each by more than any stated margin, and it's otherwise too close to tell if one is within that margin. Signs are counted likewise. A percentage is null where the mean size is within the margin. Agreement between methods doesn't show that they're right.", "quantities": [{"quantity": "the level above the valence band, in eV", "methods_and_checks": ["DFT, in supercells of 120 to 224 sites, with the screened hybrid HSE06, r²SCAN with 1/ε∞ of exact exchange (DD-r²SCAN), the middle-range hybrid HISS and plain r²SCAN. Each has its own band edges and its own curves, along the line between the two charges' minima. A small v is a vacancy. HSE06's levels passed their lab check, missing 55 measured ones, mostly in Si, Ge and GaN, by 0.13 eV on average (10% of the gap), while HISS's and r²SCAN's failed it. HSE06's differences within a host missed by 0.14 eV, nearly their own mean size, its only three in oxides were about 0.4 eV too shallow, and no gate oxide or silicon nitride was checked."], "members": [{"member": "Ir_i in β-Si₃N₄", "note": "-2 is never the stable charge.", "HSE06": 4.95, "DD-r²SCAN": 5.62, "HISS": 5.73, "r²SCAN": 4.17}, {"member": "Ir_i in α-Al₂O₃", "note": "Its own record has further notes. The search for starts, in HSE06 or r²SCAN, met a state well under its own lowest Ir_i(-2), at this charge or another, in which the host had rearranged further or another defect had formed. That state wasn't taken as a start.", "HSE06": 7.12, "DD-r²SCAN": 8.12, "HISS": 7.8, "r²SCAN": 6.25}], "agreement": {"margin": 0.03, "all methods": {"on_each_member's_sign": {"agree": 2, "disagree": 0}, "on_each_pair's_order": {"agree": 1, "disagree": 0}}, "DD-r²SCAN against HSE06": {"on_each_member's_sign": {"agree": 2, "disagree": 0}, "on_each_pair's_order": {"agree": 1, "disagree": 0}, "mean_difference": 0.835, "mean_absolute_difference_as_percent_of_the_mean_size": 13.8, "mean_absolute_difference_in_changes_between_members_as_percent_of_their_mean_size": 15.2}, "HISS against HSE06": {"on_each_member's_sign": {"agree": 2, "disagree": 0}, "on_each_pair's_order": {"agree": 1, "disagree": 0}, "mean_difference": 0.73, "mean_absolute_difference_as_percent_of_the_mean_size": 12.1, "mean_absolute_difference_in_changes_between_members_as_percent_of_their_mean_size": 4.6}, "r²SCAN against HSE06": {"on_each_member's_sign": {"agree": 2, "disagree": 0}, "on_each_pair's_order": {"agree": 1, "disagree": 0}, "mean_difference": -0.825, "mean_absolute_difference_as_percent_of_the_mean_size": 13.7, "mean_absolute_difference_in_changes_between_members_as_percent_of_their_mean_size": 4.1}}}, {"quantity": "the mean of the two charges' relaxation energies, in eV", "methods_and_checks": ["DFT, in supercells of 120 to 224 sites, with the screened hybrid HSE06, r²SCAN with 1/ε∞ of exact exchange (DD-r²SCAN), the middle-range hybrid HISS and plain r²SCAN. Each has its own band edges and its own curves, along the line between the two charges' minima. A small v is a vacancy. These missed their lab check: 20 in HSE06, mostly in GaN, were too large by 0.17 eV on average (53% of their mean), as an offset and not a factor, though changes within a host were good to 28%."], "members": [{"member": "Ir_i in β-Si₃N₄", "note": "-2 is never the stable charge. HSE06's, HISS's and r²SCAN's rest on an extended curve.", "HSE06": 1.57, "DD-r²SCAN": 1.61, "HISS": 1.67, "r²SCAN": 1.58}, {"member": "Ir_i in α-Al₂O₃", "note": "Its own record has further notes. HSE06's, DD-r²SCAN's, HISS's and r²SCAN's rest on an extended curve.", "DD-r²SCAN": 2.81, "HISS": 2.91}]}, {"quantity": "the classical barrier to capturing an electron, in eV, where the level is in the gap and the curves give one under 2.5", "methods_and_checks": ["DFT, in supercells of 120 to 224 sites, with the screened hybrid HSE06, r²SCAN with 1/ε∞ of exact exchange (DD-r²SCAN), the middle-range hybrid HISS and plain r²SCAN. Each has its own band edges and its own curves, along the line between the two charges' minima. A small v is a vacancy. These missed their lab check: half of 16 in HSE06 were 0.12 to 2.3 eV where the measured activation energy is under 0.09, so a high one doesn't show that the real capture is slow."], "members": [{"member": "Ir_i in β-Si₃N₄", "note": "-2 is never the stable charge. DD-r²SCAN's rests on an extended curve.", "HSE06": 0.17, "DD-r²SCAN": 0.04, "HISS": 0.15}, {"member": "Ir_i in α-Al₂O₃", "note": "Its own record has further notes."}]}]}